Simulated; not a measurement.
{"formula": "Pd(NO3)2", "space_group": "P2_1/c", "property": "point defect", "of": {"defect": "O vacancy", "site": ["O", "4e", 0.3315, 0.1919, 0.9614]}, "method": {"name": "r²SCAN+rVV10 supercell at one k-point, searched from several starting structures in PBEsol, corrected for its size, and set against HSE06's band edges", "program": "VASP 6.6.1, with our DFT code for the band edges and the permittivity, and pydefect 0.10.1 for the correction", "known_error": "Seven anion vacancies' levels were 0.6 eV from measured ones on average; formation energies were 0.5 eV off for Schottky and Frenkel pairs, nearly all in halides, and a like calculation of neutral oxygen vacancies was 0.8 eV off."}, "notes": ["The remaining notes are on the crystal's structure and ground state.", "In our tests on compounds of Rh, Ir, Pd, Pt or Au with oxygen or a halogen, the gap in r²SCAN+rVV10 was typically 30 to 50% narrower than HSE06's, which may itself be too wide."], "caution": "Some of these results are doubtful; see the notes after them.", "structure": {"cell": {"a": 4.61, "b": 5.93, "c": 8.138, "beta": 108.53}, "sites": [["Pd", "2a", 0, 0, 0], ["N", "4e", 0.2939, 0.1848, 0.328], ["O", "4e", 0.031, 0.1935, 0.2099], ["O", "4e", 0.3315, 0.1919, 0.9614], ["O", "4e", 0.5015, 0.0684, 0.3171]], "relaxed_in": "r²SCAN+rVV10", "starting_structure": "a calculated one from the Materials Project"}, "values": {"host_band_gap_eV": 3.54, "stable_charges": [0, -1], "transition_levels": [{"charges": "0/-1", "above_valence_band_eV": 2.87, "below_conduction_band_eV": 0.67}], "formation_energy_with_fermi_level_at_valence_band_top_eV": {"0": 0.74, "-1": 3.61}, "formation_energy_with_fermi_level_in_mid_gap_eV": 0.74, "growth_for_these_energies": {"chemical_potentials_from_elements_at_0_K_eV": {"O": 0.0}, "in_equilibrium_with": ["solid PdO₂ (structure by analogy)"]}, "unpaired_electrons": {"0": 0, "-1": 1}, "capture_of_a_carrier": {"charge_before": -1, "captures": "hole", "zero_phonon_line_eV": 2.87, "relaxation_energy_eV": 0.27, "mean_phonon_energy_meV": 78, "huang_rhys_factor": 3.5, "classical_barrier_to_nonradiative_capture_eV": 6.23, "emission_peak_if_radiative_eV": 2.6, "emission_width_at_300_K_eV": 0.36}}, "ground_state": {"method": "r²SCAN+rVV10", "program": "our DFT code", "energy_above_hull_meV_per_atom": 0, "magnetic_order": "none"}, "notes_on_the_results": {"notes": ["Charges from +2 to −2 were calculated, in a supercell of 72 atoms whose images lie 10.1 Å apart. There, at one mean-value k-point, away from Γ, VASP relaxed nine defect structures with PBEsol, and then, with r²SCAN+rVV10, the best at each charge that the defect held. A relaxation stops, often at its first step in the second functional, once it is predicted to gain under 4 meV more in the first or 8 meV in the second, and that gain is counted. One that runs out of steps may have up to 50 meV left. The size correction (after Kumagai and Oba) uses a static permittivity of 3.7 to 6.5 by axis. Of two sites it is on the one that is lowest at a charge of +2, by 0.26 eV in PBEsol. Its other charges were started only there, and on another site its levels may differ.", "Aligned by the mean electrostatic potential, HSE06's valence-band top lies 0.97 eV below r²SCAN+rVV10's, and its conduction-band bottom 0.77 eV above r²SCAN+rVV10's, whose gap is 1.79 eV with the supercell's settings. Unless it is said below, a deep level stays put while those edges move, so its depth changes by that edge's shift.", "At a charge of 0, one O atom nearby moves 1.0 Å, to lie between two empty sites, and then has 1 N at 1.21 Å. At a charge of −1, with one unpaired electron and 71% of the atoms' spin on three Pd, one O atom nearby moves 1.0 Å, to lie between two empty sites, and then has 1 N at 1.22 Å.", "By these energies the crystal can't form from N₂ and O₂ at 1000 K and 1 bar (−1.03 eV for N and −1.10 eV for O), so the growth that needs the least of those gases is taken, whether or not it is the best.", "At a charge of −1 the defect can capture a hole from the valence-band top, which frees 2.87 eV. The atoms then move, by 1.3 amu^½ Å in mass-weighted distance, and give 0.27 eV to phonons, so the emission peaks at 2.60 eV. Of that relaxation, 0.08 eV is the correction for the cell's size, mostly for the ions' polarisation beyond it. The motion and its forces are only those within the cell. By the forces that set off that motion, the phonons' mean energy is 78 meV, and so the Huang–Rhys factor is 3.5. That makes the band 0.34 eV wide at half its height in the cold, and 0.36 eV at 300 K. The two states' parabolas cross 6.2 eV up, which is the classical barrier to capture without light. Any error in HSE06's gap passes into these energies. Stiff modes rule the phonons' mean energy, so the Huang–Rhys factor is a lower bound. The hole is taken from its band's edge, though by this method it first traps itself in this crystal, by 0.16 eV, which would lower the zero-phonon line by as much. In our tests in GaN, this method's emission peaks were 0.15 to 0.9 eV too low.", "It didn't settle on every site, so a lower one may have been missed.", "The level (0/−1) lies inside r²SCAN's own conduction band, and would leave the gap if it moved with that edge to HSE06's. By this method, the last electron at a charge of −1 is bound hardly more deeply, if at all, than one that traps itself in the perfect crystal, which gains 0.65 eV with its self-interaction avoided. So it may belong or pass to the host, and that charge may not be stable. Only the nearest neighbours are listed, so longer bonds may be left out. In such a compound of Pd, HSE06's gap may be too wide as well as too narrow, and the levels' depths err with it. The edges' error also passes into the formation energies of charged states, and of those with a shallow or localised carrier."]}, "run_times": {"this_property": ["Our DFT code, r²SCAN single point (18 atoms, 54 k-points): 7 s on 4 vCPUs (AMD EPYC).", "Our DFT code, r²SCAN single point (18 atoms, 200 k-points): 8 s on 16 vCPUs (AMD EPYC).", "Our DFT code, r²SCAN single point with band energies (18 atoms, 54 k-points, bands at 101 k-points): 7 s on 16 vCPUs (AMD EPYC).", "Our DFT code, r²SCAN single point with band energies, 2 runs (18 atoms): 6 s (54 k-points, bands at 11 k-points) and 11 s (96 k-points, bands at 4 k-points) on 4 vCPUs (AMD EPYC).", "Our DFT code, HSE06 single point with band energies (18 atoms, 54 k-points, bands at 1 k-point): 55 s on 16 vCPUs (AMD EPYC).", "Our DFT code, r²SCAN DFPT Γ-point phonons, permittivity and Born charges with their ground state (18 atoms, 72 k-points, further k-points of its own for the field's response): 49 s on 16 vCPUs (AMD EPYC).", "pydefect, finite-size charge corrections, 9 runs: 2 to 3 s each on 4 vCPUs (AMD EPYC), summing to 23 s.", "Its runs, timed or not, include those on the perfect crystal, and any on an element, but not those behind its hull of competing phases."]}}